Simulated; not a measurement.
{"material": "amorphous Ta₀.₉Zn₀.₁O₂.₃₅ on 4H-SiC", "family": "amorphous insulators on GaN and silicon carbide", "design": {"channel": "4H-SiC", "host": "Ta", "guest": "Zn", "share": 0.1, "nitrogen": 0}, "what": "one periodic stack of amorphous Ta₀.₉Zn₀.₁O₂.₃₅ and 4H-SiC(0001), with two interfaces", "formula": "Ta26Zn3C120H24O80Si120", "method": "Quenched from the melt with the learned potential PET-MAD, and partly relaxed in r²SCAN with the channel's inner planes held. The barriers use this stack's line-up, HSE06 edges for the channel, and dielectric-dependent PBE0 edges for the vibrating glass. The channel is two mirrored halves, whose backs are capped with hydrogen and face each other across a gap.", "check_against_measurements": {"summary": "Barriers for holes were compared with 18 photoemission values from three groups, mostly of simple oxides on GaN. A change of insulator within one group's values was 0.63 eV off, against 1.03 eV for predicting no change, but among the metal oxides alone it was hardly better than predicting no change. Barriers for electrons failed the same check (1.6 eV off, no better than no change), and oxynitrides, the interface's own dipole and the other properties are unchecked.", "properties": {"barrier for holes": {"bar": "missed, with an error in a change of 0.63 eV, where 0.5 was allowed and predicting no change gives 1.03", "least_change_taken_as_resolved": "0.65 eV"}}, "failed": {"barrier for electrons": "an error in a change of 1.63 eV, against a bar of 0.50 and 1.60 for predicting no change"}}, "known_limit": "Against 12 measured cases on GaN and SiC, ten of this method's conduction edges were within about 0.8 eV, as often high as low. MgO's was about 3 eV too low, and that of an oxide of Al and Ti 1.5 eV too high. So a change in the barrier for electrons between insulators was no better than predicting none.", "caveats": ["By our own rule, a cell is partly crystallised if its cations' strongest Bragg peak is over half a perfect crystal's. Glassy ones have 0.15 to 0.4 of it, and some lie between.", "The hybrid's gaps of these glasses can miss those of real films by about 2 eV either way. Silica's is 9.9 eV against a measured 8.9 (Afanas'ev and Stesmans, 2000), and MgO's barriers on GaN are 2.3 eV for holes and 0.1 for electrons, against a measured 1.2 and 2.8 (Supardan and colleagues, 2019)."], "quench_ps": 13.8, "partly_crystallised": false, "strongest_bragg_peak_of_the_cations": 0.251, "barriers_ev": {"electrons": 0.488, "holes": 1.867}, "r2scan_gap_at_one_k_point_ev": 2.346, "largest_force_left_ev_angstrom": 0.122, "structure_from_learned_potential": {"lattice_angstrom": [[9.228, 5.328, 0.0], [-9.228, 5.328, 0.0], [0.0, 0.0, 45.128]], "sites_fractional": [["Si", 0.0031, 0.5064, 0.6092], ["Si", 0.1642, 0.8389, 0.6074], ["Si", 0.0028, 0.0105, 0.6065], ["Si", 0.1692, 0.3392, 0.6079], ["Si", 0.3415, 0.6717, 0.6087], ["Si", 0.3349, 0.1686, 0.606], ["Si", 0.5039, 0.5041, 0.6072], ["Si", 0.6712, 0.8364, 0.6051], ["Si", 0.496, 0.0022, 0.6075], ["Si", 0.6688, 0.3391, 0.6071], ["Si", 0.8358, 0.6701, 0.608], ["Si", 0.8313, 0.1656, 0.6079], ["C", 0.1721, 0.673, 0.5952], ["C", 0.3314, 0.0012, 0.5926], ["C", 0.1704, 0.1735, 0.5931], ["C", 0.3365, 0.5042, 0.5939], ["C", 0.5031, 0.8381, 0.5938], ["C", 0.5013, 0.3366, 0.5933], ["C", 0.6696, 0.6683, 0.5928], ["C", 0.835, 0.0036, 0.5922], ["C", 0.6657, 0.1692, 0.5946], ["C", 0.8368, 0.5045, 0.5937], ["C", 0.999, 0.8382, 0.5939], ["C", 0.9999, 0.3361, 0.5949], ["Si", 0.1679, 0.6678, 0.5523], ["Si", 0.3326, 0.9997, 0.5512], ["Si", 0.1672, 0.168, 0.5514], ["Si", 0.3337, 0.5007, 0.5518], ["Si", 0.4999, 0.834, 0.5516], ["Si", 0.5001, 0.334, 0.5514], ["Si", 0.6673, 0.6665, 0.5512], ["Si", 0.8338, 0.0008, 0.551], ["Si", 0.6665, 0.1671, 0.5519], ["Si", 0.8341, 0.5008, 0.5518], ["Si", 0.9995, 0.8339, 0.5516], ["Si", 0.9998, 0.3338, 0.5523], ["C", 0.1667, 0.5, 0.5376], ["C", 0.3333, 0.8333, 0.5376], ["C", 0.1667, 1.0, 0.5376], ["C", 0.3333, 0.3333, 0.5376], ["C", 0.5, 0.6667, 0.5376], ["C", 0.5, 0.1667, 0.5376], ["C", 0.6667, 0.5, 0.5376], ["C", 0.8333, 0.8333, 0.5376], ["C", 0.6667, 1.0, 0.5376], ["C", 0.8333, 0.3333, 0.5376], ["C", 0.0, 0.6667, 0.5376], ["C", 0.0, 0.1667, 0.5376], ["Si", 0.1667, 0.5, 0.4957], ["Si", 0.3333, 0.8333, 0.4957], ["Si", 0.1667, 1.0, 0.4957], ["Si", 0.3333, 0.3333, 0.4957], ["Si", 0.5, 0.6667, 0.4957], ["Si", 0.5, 0.1667, 0.4957], ["Si", 0.6667, 0.5, 0.4957], ["Si", 0.8333, 0.8333, 0.4957], ["Si", 0.6667, 1.0, 0.4957], ["Si", 0.8333, 0.3333, 0.4957], ["Si", 0.0, 0.6667, 0.4957], ["Si", 0.0, 0.1667, 0.4957], ["C", 0.1667, 0.6667, 0.4817], ["C", 0.3333, 0.0, 0.4817], ["C", 0.1667, 0.1667, 0.4817], ["C", 0.3333, 0.5, 0.4817], ["C", 0.5, 0.8333, 0.4817], ["C", 0.5, 0.3333, 0.4817], ["C", 0.6667, 0.6667, 0.4817], ["C", 0.8333, 0.0, 0.4817], ["C", 0.6667, 0.1667, 0.4817], ["C", 0.8333, 0.5, 0.4817], ["C", 0.0, 0.8333, 0.4817], ["C", 0.0, 0.3333, 0.4817], ["Si", 0.1667, 0.6667, 0.4399], ["Si", 0.3333, 0.0, 0.4399], ["Si", 0.1667, 0.1667, 0.4399], ["Si", 0.3333, 0.5, 0.4399], ["Si", 0.5, 0.8333, 0.4399], ["Si", 0.5, 0.3333, 0.4399], ["Si", 0.6667, 0.6667, 0.4399], ["Si", 0.8333, 0.0, 0.4399], ["Si", 0.6667, 0.1667, 0.4399], ["Si", 0.8333, 0.5, 0.4399], ["Si", 0.0, 0.8333, 0.4399], ["Si", 0.0, 0.3333, 0.4399], ["C", 1.0, 0.5, 0.426], ["C", 0.1667, 0.8333, 0.426], ["C", 0.0, 0.0, 0.426], ["C", 0.1667, 0.3333, 0.426], ["C", 0.3333, 0.6667, 0.426], ["C", 0.3333, 0.1667, 0.426], ["C", 0.5, 0.5, 0.426], ["C", 0.6667, 0.8333, 0.426], ["C", 0.5, 1.0, 0.426], ["C", 0.6667, 0.3333, 0.426], ["C", 0.8333, 0.6667, 0.426], ["C", 0.8333, 0.1667, 0.426], ["Si", 1.0, 0.5, 0.3841], ["Si", 0.1667, 0.8333, 0.3841], ["Si", 0.0, 0.0, 0.3841], ["Si", 0.1667, 0.3333, 0.3841], ["Si", 0.3333, 0.6667, 0.3841], ["Si", 0.3333, 0.1667, 0.3841], ["Si", 0.5, 0.5, 0.3841], ["Si", 0.6667, 0.8333, 0.3841], ["Si", 0.5, 1.0, 0.3841], ["Si", 0.6667, 0.3333, 0.3841], ["Si", 0.8333, 0.6667, 0.3841], ["Si", 0.8333, 0.1667, 0.3841], ["C", 0.1667, 0.6667, 0.3701], ["C", 0.3333, 0.0, 0.3701], ["C", 0.1667, 0.1667, 0.3701], ["C", 0.3333, 0.5, 0.3701], ["C", 0.5, 0.8333, 0.3701], ["C", 0.5, 0.3333, 0.3701], ["C", 0.6667, 0.6667, 0.3701], ["C", 0.8333, 0.0, 0.3701], ["C", 0.6667, 0.1667, 0.3701], ["C", 0.8333, 0.5, 0.3701], ["C", 0.0, 0.8333, 0.3701], ["C", 0.0, 0.3333, 0.3701], ["H", 0.1667, 0.6667, 0.3464], ["H", 0.3333, 0.0, 0.3464], ["H", 0.1667, 0.1667, 0.3464], ["H", 0.3333, 0.5, 0.3464], ["H", 0.5, 0.8333, 0.3464], ["H", 0.5, 0.3333, 0.3464], ["H", 0.6667, 0.6667, 0.3464], ["H", 0.8333, 0.0, 0.3464], ["H", 0.6667, 0.1667, 0.3464], ["H", 0.8333, 0.5, 0.3464], ["H", 0.0, 0.8333, 0.3464], ["H", 0.0, 0.3333, 0.3464], ["Si", 0.9997, 0.5021, 0.0026], ["Si", 0.1651, 0.8359, 0.0003], ["Si", 0.0018, 0.0116, 0.9968], ["Si", 0.168, 0.3364, 0.0017], ["Si", 0.3355, 0.6725, 0.9992], ["Si", 0.3391, 0.1709, 0.9998], ["Si", 0.5025, 0.4979, 0.9993], ["Si", 0.6644, 0.8315, 0.9986], ["Si", 0.5036, 0.9994, 0.9998], ["Si", 0.6691, 0.3355, 0.0011], ["Si", 0.8299, 0.6712, 0.9977], ["Si", 0.8356, 0.1694, 0.0007], ["C", 0.1675, 0.6699, 0.0141], ["C", 0.3351, 0.0012, 0.013], ["C", 0.1701, 0.1688, 0.0136], ["C", 0.3371, 0.5038, 0.0128], ["C", 0.5023, 0.8346, 0.0144], ["C", 0.5027, 0.3349, 0.0146], ["C", 0.6652, 0.667, 0.0134], ["C", 0.8322, 0.9998, 0.0129], ["C", 0.668, 0.1684, 0.0139], ["C", 0.8331, 0.5054, 0.014], ["C", 0.9981, 0.8389, 0.0117], ["C", 0.0008, 0.3355, 0.0155], ["Si", 0.1672, 0.6676, 0.0559], ["Si", 0.3337, 0.0002, 0.0554], ["Si", 0.167, 0.1663, 0.0555], ["Si", 0.3347, 0.5012, 0.0553], ["Si", 0.5008, 0.8335, 0.0557], ["Si", 0.5004, 0.3338, 0.056], ["Si", 0.6664, 0.6668, 0.0553], ["Si", 0.833, 0.9994, 0.0551], ["Si", 0.6668, 0.1666, 0.0558], ["Si", 0.8329, 0.5015, 0.0558], ["Si", 0.999, 0.8346, 0.0547], ["Si", 0.9999, 0.3334, 0.0565], ["C", 0.1667, 0.5, 0.0696], ["C", 0.3333, 0.8333, 0.0696], ["C", 0.1667, 1.0, 0.0696], ["C", 0.3333, 0.3333, 0.0696], ["C", 0.5, 0.6667, 0.0696], ["C", 0.5, 0.1667, 0.0696], ["C", 0.6667, 0.5, 0.0696], ["C", 0.8333, 0.8333, 0.0696], ["C", 0.6667, 1.0, 0.0696], ["C", 0.8333, 0.3333, 0.0696], ["C", 0.0, 0.6667, 0.0696], ["C", 0.0, 0.1667, 0.0696], ["Si", 0.1667, 0.5, 0.1116], ["Si", 0.3333, 0.8333, 0.1116], ["Si", 0.1667, 1.0, 0.1116], ["Si", 0.3333, 0.3333, 0.1116], ["Si", 0.5, 0.6667, 0.1116], ["Si", 0.5, 0.1667, 0.1116], ["Si", 0.6667, 0.5, 0.1116], ["Si", 0.8333, 0.8333, 0.1116], ["Si", 0.6667, 1.0, 0.1116], ["Si", 0.8333, 0.3333, 0.1116], ["Si", 0.0, 0.6667, 0.1116], ["Si", 0.0, 0.1667, 0.1116], ["C", 0.1667, 0.6667, 0.1256], ["C", 0.3333, 0.0, 0.1256], ["C", 0.1667, 0.1667, 0.1256], ["C", 0.3333, 0.5, 0.1256], ["C", 0.5, 0.8333, 0.1256], ["C", 0.5, 0.3333, 0.1256], ["C", 0.6667, 0.6667, 0.1256], ["C", 0.8333, 0.0, 0.1256], ["C", 0.6667, 0.1667, 0.1256], ["C", 0.8333, 0.5, 0.1256], ["C", 0.0, 0.8333, 0.1256], ["C", 0.0, 0.3333, 0.1256], ["Si", 0.1667, 0.6667, 0.1674], ["Si", 0.3333, 0.0, 0.1674], ["Si", 0.1667, 0.1667, 0.1674], ["Si", 0.3333, 0.5, 0.1674], ["Si", 0.5, 0.8333, 0.1674], ["Si", 0.5, 0.3333, 0.1674], ["Si", 0.6667, 0.6667, 0.1674], ["Si", 0.8333, 0.0, 0.1674], ["Si", 0.6667, 0.1667, 0.1674], ["Si", 0.8333, 0.5, 0.1674], ["Si", 0.0, 0.8333, 0.1674], ["Si", 0.0, 0.3333, 0.1674], ["C", 1.0, 0.5, 0.1812], ["C", 0.1667, 0.8333, 0.1812], ["C", 0.0, 0.0, 0.1812], ["C", 0.1667, 0.3333, 0.1812], ["C", 0.3333, 0.6667, 0.1812], ["C", 0.3333, 0.1667, 0.1812], ["C", 0.5, 0.5, 0.1812], ["C", 0.6667, 0.8333, 0.1812], ["C", 0.5, 1.0, 0.1812], ["C", 0.6667, 0.3333, 0.1812], ["C", 0.8333, 0.6667, 0.1812], ["C", 0.8333, 0.1667, 0.1812], ["Si", 1.0, 0.5, 0.2232], ["Si", 0.1667, 0.8333, 0.2232], ["Si", 0.0, 0.0, 0.2232], ["Si", 0.1667, 0.3333, 0.2232], ["Si", 0.3333, 0.6667, 0.2232], ["Si", 0.3333, 0.1667, 0.2232], ["Si", 0.5, 0.5, 0.2232], ["Si", 0.6667, 0.8333, 0.2232], ["Si", 0.5, 1.0, 0.2232], ["Si", 0.6667, 0.3333, 0.2232], ["Si", 0.8333, 0.6667, 0.2232], ["Si", 0.8333, 0.1667, 0.2232], ["C", 0.1667, 0.6667, 0.2371], ["C", 0.3333, 0.0, 0.2371], ["C", 0.1667, 0.1667, 0.2371], ["C", 0.3333, 0.5, 0.2371], ["C", 0.5, 0.8333, 0.2371], ["C", 0.5, 0.3333, 0.2371], ["C", 0.6667, 0.6667, 0.2371], ["C", 0.8333, 0.0, 0.2371], ["C", 0.6667, 0.1667, 0.2371], ["C", 0.8333, 0.5, 0.2371], ["C", 0.0, 0.8333, 0.2371], ["C", 0.0, 0.3333, 0.2371], ["H", 0.1667, 0.6667, 0.2609], ["H", 0.3333, 0.0, 0.2609], ["H", 0.1667, 0.1667, 0.2609], ["H", 0.3333, 0.5, 0.2609], ["H", 0.5, 0.8333, 0.2609], ["H", 0.5, 0.3333, 0.2609], ["H", 0.6667, 0.6667, 0.2609], ["H", 0.8333, 0.0, 0.2609], ["H", 0.6667, 0.1667, 0.2609], ["H", 0.8333, 0.5, 0.2609], ["H", 0.0, 0.8333, 0.2609], ["H", 0.0, 0.3333, 0.2609], ["Ta", 0.8009, 0.3766, 0.7817], ["O", 0.8376, 0.6655, 0.6447], ["O", 0.5046, 0.6893, 0.9187], ["O", 0.33, 0.156, 0.6423], ["O", 0.0053, 0.1501, 0.8161], ["Ta", 0.3223, 0.9989, 0.6704], ["O", 0.8942, 0.2988, 0.9174], ["O", 0.1555, 0.8378, 0.9638], ["O", 0.7072, 0.4686, 0.9182], ["Ta", 0.8503, 0.0185, 0.672], ["O", 0.5876, 0.9719, 0.903], ["O", 0.6551, 0.4174, 0.7993], ["O", 0.9159, 0.8771, 0.6841], ["O", 0.1098, 0.4743, 0.86], ["O", 0.3958, 0.7021, 0.7035], ["O", 0.0118, 0.1075, 0.9029], ["O", 0.61, 0.6201, 0.6927], ["O", 0.4079, 0.6439, 0.863], ["O", 0.6258, 0.206, 0.7678], ["O", 0.8812, 0.3405, 0.8143], ["O", 0.9061, 0.3406, 0.7514], ["Zn", 0.1363, 0.4835, 0.668], ["O", 0.4647, 0.9945, 0.6434], ["O", 0.3413, 0.6944, 0.9639], ["Ta", 0.5495, 0.0275, 0.7881], ["O", 0.8518, 0.1824, 0.9649], ["O", 0.0589, 0.9372, 0.7851], ["O", 0.0128, 0.5236, 0.6448], ["O", 0.5692, 0.1924, 0.9152], ["O", 0.4471, 0.0048, 0.7023], ["Ta", 0.1214, 0.1548, 0.7817], ["Ta", 0.8494, 0.423, 0.9356], ["Ta", 0.2503, 0.4602, 0.8785], ["O", 0.4018, 0.9854, 0.8647], ["Ta", 0.6773, 0.5138, 0.8713], ["O", 0.3668, 0.1879, 0.964], ["Zn", 0.1889, 0.2068, 0.6685], ["O", 0.1759, 0.3486, 0.6444], ["O", 0.5342, 0.3326, 0.6983], ["Ta", 0.012, 0.2177, 0.9376], ["O", 0.8353, 0.5574, 0.6931], ["Ta", 0.3718, 0.2843, 0.7259], ["O", 0.6658, 0.9058, 0.6912], ["Ta", 0.4926, 0.3009, 0.9316], ["O", 0.3218, 0.2925, 0.8046], ["O", 0.3632, 0.0198, 0.7977], ["Ta", 0.1643, 0.1031, 0.8829], ["O", 0.7357, 0.0423, 0.7894], ["Ta", 0.9804, 0.7477, 0.6826], ["O", 0.8106, 0.6729, 0.9613], ["Ta", 0.4985, 0.4495, 0.7966], ["O", 0.514, 0.9882, 0.964], ["Ta", 0.8168, 0.1092, 0.8283], ["O", 0.1695, 0.0151, 0.8457], ["O", 0.8167, 0.136, 0.6438], ["O", 0.4905, 0.8995, 0.754], ["O", 0.2464, 0.3326, 0.7084], ["Ta", 0.0408, 0.7757, 0.7648], ["Ta", 0.0517, 0.3141, 0.7326], ["O", 0.6199, 0.1116, 0.8288], ["Ta", 0.2722, 0.9239, 0.8322], ["O", 0.1687, 0.3916, 0.915], ["O", 0.1064, 0.4749, 0.7085], ["Ta", 0.5339, 0.7379, 0.8314], ["Ta", 0.3545, 0.8297, 0.7238], ["O", 0.3678, 0.6711, 0.6452], ["O", 0.9877, 0.597, 0.9144], ["O", 0.1906, 0.8125, 0.6938], ["O", 0.3195, 0.1779, 0.9078], ["O", 0.4469, 0.8392, 0.8167], ["O", 0.9096, 0.5864, 0.7771], ["O", 0.6643, 0.3561, 0.6432], ["O", 0.9622, 0.1696, 0.6968], ["O", 0.6101, 0.311, 0.866], ["O", 0.2632, 0.1051, 0.6944], ["O", 0.6483, 0.8111, 0.9616], ["O", 0.2087, 0.7736, 0.754], ["O", 0.9892, 0.1123, 0.7519], ["O", 0.5762, 0.5513, 0.8401], ["O", 0.5066, 0.6359, 0.7951], ["O", 0.6763, 0.3382, 0.9644], ["O", 0.9872, 0.4976, 0.9665], ["Ta", 0.1301, 0.7833, 0.9241], ["O", 0.5237, 0.5191, 0.6438], ["O", 0.7411, 0.6967, 0.8959], ["Ta", 0.4845, 0.8428, 0.9342], ["O", 0.2337, 0.2893, 0.8634], ["O", 0.9814, 0.7768, 0.7272], ["O", 0.1798, 0.3551, 0.7651], ["O", 0.2689, 0.1454, 0.7539], ["Ta", 0.6445, 0.6414, 0.932], ["Ta", 0.6005, 0.1261, 0.8755], ["O", 0.6792, 0.8337, 0.6415], ["O", 0.4901, 0.4537, 0.9062], ["O", 0.8537, 0.5725, 0.8561], ["Ta", 0.5355, 0.721, 0.6737], ["O", 0.3043, 0.8007, 0.9137], ["O", 0.1008, 0.904, 0.9002], ["O", 0.1501, 0.8567, 0.6445], ["O", 0.4874, 0.4304, 0.754], ["O", 0.0049, 0.0495, 0.9613], ["O", 0.7964, 0.1672, 0.8673], ["Ta", 0.655, 0.4803, 0.6725], ["O", 0.1557, 0.332, 0.966], ["Zn", 0.0017, 0.5444, 0.8403], ["O", 0.1337, 0.7371, 0.8233], ["O", 0.7181, 0.9029, 0.8396], ["O", 0.0052, 0.041, 0.6423], ["O", 0.5156, 0.4826, 0.9625]]}, "structure_after_r2scan": {"lattice_angstrom": [[9.228, 5.328, 0.0], [-9.228, 5.328, 0.0], [0.0, 0.0, 45.128]], "sites_fractional": [["Si", 0.0015, 0.5033, 0.6093], ["Si", 0.1622, 0.8351, 0.6068], ["Si", 0.001, 0.0068, 0.6063], ["Si", 0.1674, 0.3358, 0.6081], ["Si", 0.3404, 0.669, 0.6083], ["Si", 0.3335, 0.165, 0.6062], ["Si", 0.5015, 0.5009, 0.607], ["Si", 0.6698, 0.8331, 0.6049], ["Si", 0.4948, 0.9991, 0.6073], ["Si", 0.6669, 0.3356, 0.6067], ["Si", 0.8331, 0.6661, 0.6075], ["Si", 0.8296, 0.1619, 0.6081], ["C", 0.1703, 0.6697, 0.595], ["C", 0.3302, 0.9983, 0.5924], ["C", 0.1692, 0.1705, 0.5932], ["C", 0.3343, 0.5009, 0.5937], ["C", 0.5024, 0.836, 0.5935], ["C", 0.4994, 0.3335, 0.5932], ["C", 0.6674, 0.6653, 0.5926], ["C", 0.8335, 0.0007, 0.5921], ["C", 0.6647, 0.1664, 0.5945], ["C", 0.8353, 0.5013, 0.5935], ["C", 0.9971, 0.8352, 0.5937], ["C", 0.9981, 0.3331, 0.5951], ["Si", 0.1677, 0.6672, 0.5522], ["Si", 0.3325, 0.9993, 0.5511], ["Si", 0.1672, 0.1676, 0.5514], ["Si", 0.3334, 0.5, 0.5517], ["Si", 0.5, 0.8338, 0.5515], ["Si", 0.4996, 0.3335, 0.5514], ["Si", 0.6669, 0.666, 0.5511], ["Si", 0.8335, 0.0003, 0.551], ["Si", 0.6664, 0.1665, 0.5519], ["Si", 0.8339, 0.5002, 0.5517], ["Si", 0.9991, 0.8334, 0.5515], ["Si", 0.9993, 0.3332, 0.5524], ["C", 0.1667, 0.5, 0.5376], ["C", 0.3333, 0.8333, 0.5376], ["C", 0.1667, 1.0, 0.5376], ["C", 0.3333, 0.3333, 0.5376], ["C", 0.5, 0.6667, 0.5376], ["C", 0.5, 0.1667, 0.5376], ["C", 0.6667, 0.5, 0.5376], ["C", 0.8333, 0.8333, 0.5376], ["C", 0.6667, 1.0, 0.5376], ["C", 0.8333, 0.3333, 0.5376], ["C", 0.0, 0.6667, 0.5376], ["C", 0.0, 0.1667, 0.5376], ["Si", 0.1667, 0.5, 0.4957], ["Si", 0.3333, 0.8333, 0.4957], ["Si", 0.1667, 1.0, 0.4957], ["Si", 0.3333, 0.3333, 0.4957], ["Si", 0.5, 0.6667, 0.4957], ["Si", 0.5, 0.1667, 0.4957], ["Si", 0.6667, 0.5, 0.4957], ["Si", 0.8333, 0.8333, 0.4957], ["Si", 0.6667, 1.0, 0.4957], ["Si", 0.8333, 0.3333, 0.4957], ["Si", 0.0, 0.6667, 0.4957], ["Si", 0.0, 0.1667, 0.4957], ["C", 0.1667, 0.6667, 0.4817], ["C", 0.3333, 0.0, 0.4817], ["C", 0.1667, 0.1667, 0.4817], ["C", 0.3333, 0.5, 0.4817], ["C", 0.5, 0.8333, 0.4817], ["C", 0.5, 0.3333, 0.4817], ["C", 0.6667, 0.6667, 0.4817], ["C", 0.8333, 0.0, 0.4817], ["C", 0.6667, 0.1667, 0.4817], ["C", 0.8333, 0.5, 0.4817], ["C", 0.0, 0.8333, 0.4817], ["C", 0.0, 0.3333, 0.4817], ["Si", 0.1667, 0.6667, 0.4399], ["Si", 0.3333, 0.0, 0.4399], ["Si", 0.1667, 0.1667, 0.4399], ["Si", 0.3333, 0.5, 0.4399], ["Si", 0.5, 0.8333, 0.4399], ["Si", 0.5, 0.3333, 0.4399], ["Si", 0.6667, 0.6667, 0.4399], ["Si", 0.8333, 0.0, 0.4399], ["Si", 0.6667, 0.1667, 0.4399], ["Si", 0.8333, 0.5, 0.4399], ["Si", 0.0, 0.8333, 0.4399], ["Si", 0.0, 0.3333, 0.4399], ["C", 1.0, 0.5, 0.426], ["C", 0.1667, 0.8333, 0.426], ["C", 0.0, 0.0, 0.426], ["C", 0.1667, 0.3333, 0.426], ["C", 0.3333, 0.6667, 0.426], ["C", 0.3333, 0.1667, 0.426], ["C", 0.5, 0.5, 0.426], ["C", 0.6667, 0.8333, 0.426], ["C", 0.5, 1.0, 0.426], ["C", 0.6667, 0.3333, 0.426], ["C", 0.8333, 0.6667, 0.426], ["C", 0.8333, 0.1667, 0.426], ["Si", 1.0, 0.5, 0.3841], ["Si", 0.1667, 0.8333, 0.3841], ["Si", 0.0, 0.0, 0.3841], ["Si", 0.1667, 0.3333, 0.3841], ["Si", 0.3333, 0.6667, 0.3841], ["Si", 0.3333, 0.1667, 0.3841], ["Si", 0.5, 0.5, 0.3841], ["Si", 0.6667, 0.8333, 0.3841], ["Si", 0.5, 1.0, 0.3841], ["Si", 0.6667, 0.3333, 0.3841], ["Si", 0.8333, 0.6667, 0.3841], ["Si", 0.8333, 0.1667, 0.3841], ["C", 0.1667, 0.6667, 0.3701], ["C", 0.3333, 0.0, 0.3701], ["C", 0.1667, 0.1667, 0.3701], ["C", 0.3333, 0.5, 0.3701], ["C", 0.5, 0.8333, 0.3701], ["C", 0.5, 0.3333, 0.3701], ["C", 0.6667, 0.6667, 0.3701], ["C", 0.8333, 0.0, 0.3701], ["C", 0.6667, 0.1667, 0.3701], ["C", 0.8333, 0.5, 0.3701], ["C", 0.0, 0.8333, 0.3701], ["C", 0.0, 0.3333, 0.3701], ["H", 0.1667, 0.6667, 0.3464], ["H", 0.3333, 0.0, 0.3464], ["H", 0.1667, 0.1667, 0.3464], ["H", 0.3333, 0.5, 0.3464], ["H", 0.5, 0.8333, 0.3464], ["H", 0.5, 0.3333, 0.3464], ["H", 0.6667, 0.6667, 0.3464], ["H", 0.8333, 0.0, 0.3464], ["H", 0.6667, 0.1667, 0.3464], ["H", 0.8333, 0.5, 0.3464], ["H", 0.0, 0.8333, 0.3464], ["H", 0.0, 0.3333, 0.3464], ["Si", 0.9966, 0.4977, 0.0015], ["Si", 0.1635, 0.83, 0.0001], ["Si", 0.9997, 0.006, 0.9982], ["Si", 0.1661, 0.3327, 0.0018], ["Si", 0.3327, 0.6657, 0.0004], ["Si", 0.3378, 0.1677, 0.9998], ["Si", 0.5025, 0.4946, 0.9996], ["Si", 0.6629, 0.8285, 0.9991], ["Si", 0.5005, 0.9941, 0.9996], ["Si", 0.6663, 0.3309, 0.0019], ["Si", 0.8298, 0.6687, 0.9981], ["Si", 0.8348, 0.1687, 0.0], ["C", 0.1647, 0.6645, 0.0141], ["C", 0.3331, 0.9975, 0.0127], ["C", 0.1691, 0.1659, 0.0137], ["C", 0.3358, 0.4988, 0.0131], ["C", 0.5, 0.8305, 0.0146], ["C", 0.5008, 0.3314, 0.0149], ["C", 0.6648, 0.6646, 0.0135], ["C", 0.8305, 0.9985, 0.0127], ["C", 0.6662, 0.1638, 0.0138], ["C", 0.8316, 0.5021, 0.0138], ["C", 0.998, 0.8355, 0.012], ["C", 0.9996, 0.3332, 0.0151], ["Si", 0.1663, 0.6662, 0.0558], ["Si", 0.3333, 0.9995, 0.0552], ["Si", 0.1671, 0.1659, 0.0555], ["Si", 0.3344, 0.5001, 0.0555], ["Si", 0.5004, 0.8329, 0.0558], ["Si", 0.5, 0.3332, 0.0562], ["Si", 0.6662, 0.6662, 0.0554], ["Si", 0.8324, 0.9994, 0.0551], ["Si", 0.6665, 0.1655, 0.0557], ["Si", 0.8329, 0.501, 0.0557], ["Si", 0.9991, 0.8338, 0.0549], ["Si", 0.9996, 0.3332, 0.0563], ["C", 0.1667, 0.5, 0.0696], ["C", 0.3333, 0.8333, 0.0696], ["C", 0.1667, 1.0, 0.0696], ["C", 0.3333, 0.3333, 0.0696], ["C", 0.5, 0.6667, 0.0696], ["C", 0.5, 0.1667, 0.0696], ["C", 0.6667, 0.5, 0.0696], ["C", 0.8333, 0.8333, 0.0696], ["C", 0.6667, 1.0, 0.0696], ["C", 0.8333, 0.3333, 0.0696], ["C", 0.0, 0.6667, 0.0696], ["C", 0.0, 0.1667, 0.0696], ["Si", 0.1667, 0.5, 0.1116], ["Si", 0.3333, 0.8333, 0.1116], ["Si", 0.1667, 1.0, 0.1116], ["Si", 0.3333, 0.3333, 0.1116], ["Si", 0.5, 0.6667, 0.1116], ["Si", 0.5, 0.1667, 0.1116], ["Si", 0.6667, 0.5, 0.1116], ["Si", 0.8333, 0.8333, 0.1116], ["Si", 0.6667, 1.0, 0.1116], ["Si", 0.8333, 0.3333, 0.1116], ["Si", 0.0, 0.6667, 0.1116], ["Si", 0.0, 0.1667, 0.1116], ["C", 0.1667, 0.6667, 0.1256], ["C", 0.3333, 0.0, 0.1256], ["C", 0.1667, 0.1667, 0.1256], ["C", 0.3333, 0.5, 0.1256], ["C", 0.5, 0.8333, 0.1256], ["C", 0.5, 0.3333, 0.1256], ["C", 0.6667, 0.6667, 0.1256], ["C", 0.8333, 0.0, 0.1256], ["C", 0.6667, 0.1667, 0.1256], ["C", 0.8333, 0.5, 0.1256], ["C", 0.0, 0.8333, 0.1256], ["C", 0.0, 0.3333, 0.1256], ["Si", 0.1667, 0.6667, 0.1674], ["Si", 0.3333, 0.0, 0.1674], ["Si", 0.1667, 0.1667, 0.1674], ["Si", 0.3333, 0.5, 0.1674], ["Si", 0.5, 0.8333, 0.1674], ["Si", 0.5, 0.3333, 0.1674], ["Si", 0.6667, 0.6667, 0.1674], ["Si", 0.8333, 0.0, 0.1674], ["Si", 0.6667, 0.1667, 0.1674], ["Si", 0.8333, 0.5, 0.1674], ["Si", 0.0, 0.8333, 0.1674], ["Si", 0.0, 0.3333, 0.1674], ["C", 1.0, 0.5, 0.1812], ["C", 0.1667, 0.8333, 0.1812], ["C", 0.0, 0.0, 0.1812], ["C", 0.1667, 0.3333, 0.1812], ["C", 0.3333, 0.6667, 0.1812], ["C", 0.3333, 0.1667, 0.1812], ["C", 0.5, 0.5, 0.1812], ["C", 0.6667, 0.8333, 0.1812], ["C", 0.5, 1.0, 0.1812], ["C", 0.6667, 0.3333, 0.1812], ["C", 0.8333, 0.6667, 0.1812], ["C", 0.8333, 0.1667, 0.1812], ["Si", 1.0, 0.5, 0.2232], ["Si", 0.1667, 0.8333, 0.2232], ["Si", 0.0, 0.0, 0.2232], ["Si", 0.1667, 0.3333, 0.2232], ["Si", 0.3333, 0.6667, 0.2232], ["Si", 0.3333, 0.1667, 0.2232], ["Si", 0.5, 0.5, 0.2232], ["Si", 0.6667, 0.8333, 0.2232], ["Si", 0.5, 1.0, 0.2232], ["Si", 0.6667, 0.3333, 0.2232], ["Si", 0.8333, 0.6667, 0.2232], ["Si", 0.8333, 0.1667, 0.2232], ["C", 0.1667, 0.6667, 0.2371], ["C", 0.3333, 0.0, 0.2371], ["C", 0.1667, 0.1667, 0.2371], ["C", 0.3333, 0.5, 0.2371], ["C", 0.5, 0.8333, 0.2371], ["C", 0.5, 0.3333, 0.2371], ["C", 0.6667, 0.6667, 0.2371], ["C", 0.8333, 0.0, 0.2371], ["C", 0.6667, 0.1667, 0.2371], ["C", 0.8333, 0.5, 0.2371], ["C", 0.0, 0.8333, 0.2371], ["C", 0.0, 0.3333, 0.2371], ["H", 0.1667, 0.6667, 0.2609], ["H", 0.3333, 0.0, 0.2609], ["H", 0.1667, 0.1667, 0.2609], ["H", 0.3333, 0.5, 0.2609], ["H", 0.5, 0.8333, 0.2609], ["H", 0.5, 0.3333, 0.2609], ["H", 0.6667, 0.6667, 0.2609], ["H", 0.8333, 0.0, 0.2609], ["H", 0.6667, 0.1667, 0.2609], ["H", 0.8333, 0.5, 0.2609], ["H", 0.0, 0.8333, 0.2609], ["H", 0.0, 0.3333, 0.2609], ["Ta", 0.7945, 0.3497, 0.7832], ["O", 0.8322, 0.6574, 0.6442], ["O", 0.5092, 0.6715, 0.9197], ["O", 0.3281, 0.1489, 0.6426], ["O", 0.9948, 0.1131, 0.8154], ["Ta", 0.3168, 0.9835, 0.67], ["O", 0.9174, 0.2746, 0.9143], ["O", 0.1507, 0.8147, 0.9639], ["O", 0.7129, 0.4556, 0.9199], ["Ta", 0.8422, 0.005, 0.6714], ["O", 0.582, 0.9511, 0.905], ["O", 0.6453, 0.3844, 0.8003], ["O", 0.913, 0.8661, 0.683], ["O", 0.1123, 0.4095, 0.8581], ["O", 0.388, 0.6795, 0.7026], ["O", 0.0432, 0.0843, 0.9051], ["O", 0.6068, 0.6078, 0.6928], ["O", 0.4055, 0.6119, 0.8642], ["O", 0.6199, 0.1753, 0.7689], ["O", 0.8746, 0.3068, 0.8146], ["O", 0.8945, 0.3101, 0.7522], ["Zn", 0.1117, 0.4559, 0.6689], ["O", 0.4627, 0.9888, 0.6433], ["O", 0.3357, 0.6757, 0.9648], ["Ta", 0.5393, 0.9973, 0.7884], ["O", 0.8519, 0.192, 0.9635], ["O", 0.049, 0.9066, 0.7844], ["O", 0.0102, 0.5198, 0.645], ["O", 0.631, 0.2005, 0.9182], ["O", 0.4339, 0.9808, 0.7027], ["Ta", 0.1132, 0.1235, 0.7812], ["Ta", 0.8364, 0.3689, 0.9349], ["Ta", 0.2623, 0.4157, 0.8775], ["O", 0.4054, 0.9588, 0.8669], ["Ta", 0.6773, 0.4866, 0.872], ["O", 0.3659, 0.186, 0.9638], ["Zn", 0.1876, 0.1944, 0.6671], ["O", 0.1726, 0.3414, 0.6447], ["O", 0.5262, 0.3154, 0.6977], ["Ta", 0.024, 0.2012, 0.9369], ["O", 0.8289, 0.5397, 0.6916], ["Ta", 0.3627, 0.2605, 0.7255], ["O", 0.6581, 0.8917, 0.6908], ["Ta", 0.5053, 0.2838, 0.9324], ["O", 0.3128, 0.2609, 0.8045], ["O", 0.3479, 0.9724, 0.7984], ["Ta", 0.1854, 0.0588, 0.8856], ["O", 0.7193, 0.996, 0.79], ["Ta", 0.973, 0.7325, 0.6808], ["O", 0.8132, 0.6752, 0.9616], ["Ta", 0.4895, 0.4182, 0.7969], ["O", 0.5045, 0.9738, 0.9637], ["Ta", 0.8067, 0.0714, 0.828], ["O", 0.1698, 0.9657, 0.8483], ["O", 0.8139, 0.1299, 0.644], ["O", 0.4741, 0.8692, 0.7541], ["O", 0.2385, 0.3116, 0.7087], ["Ta", 0.0241, 0.7465, 0.7628], ["Ta", 0.0424, 0.2894, 0.7335], ["O", 0.6145, 0.0821, 0.829], ["Ta", 0.2761, 0.8755, 0.8344], ["O", 0.1902, 0.3658, 0.9147], ["O", 0.0963, 0.4522, 0.7098], ["Ta", 0.5286, 0.7045, 0.8325], ["Ta", 0.3419, 0.8032, 0.7231], ["O", 0.3708, 0.671, 0.6444], ["O", 0.9772, 0.5442, 0.9121], ["O", 0.1809, 0.7918, 0.6926], ["O", 0.3555, 0.132, 0.9079], ["O", 0.4389, 0.8079, 0.8196], ["O", 0.901, 0.5591, 0.7771], ["O", 0.6601, 0.3476, 0.6428], ["O", 0.9511, 0.1522, 0.6972], ["O", 0.5972, 0.28, 0.8685], ["O", 0.2542, 0.0858, 0.6941], ["O", 0.6459, 0.8071, 0.9622], ["O", 0.1919, 0.7452, 0.7526], ["O", 0.9829, 0.085, 0.7511], ["O", 0.5712, 0.5193, 0.8407], ["O", 0.497, 0.6041, 0.7961], ["O", 0.6674, 0.3241, 0.9654], ["O", 0.9774, 0.4897, 0.9651], ["Ta", 0.1167, 0.7272, 0.9264], ["O", 0.5186, 0.5131, 0.6438], ["O", 0.7349, 0.6693, 0.8947], ["Ta", 0.4796, 0.8195, 0.936], ["O", 0.2575, 0.2453, 0.8656], ["O", 0.9658, 0.7526, 0.7255], ["O", 0.1697, 0.3265, 0.7658], ["O", 0.2626, 0.118, 0.7532], ["Ta", 0.6509, 0.6272, 0.9328], ["Ta", 0.6019, 0.1016, 0.8771], ["O", 0.6802, 0.8273, 0.6413], ["O", 0.4879, 0.4235, 0.9071], ["O", 0.8472, 0.5282, 0.8559], ["Ta", 0.5305, 0.7068, 0.6727], ["O", 0.2954, 0.7599, 0.9145], ["O", 0.0997, 0.8589, 0.9034], ["O", 0.1464, 0.8487, 0.6439], ["O", 0.4799, 0.402, 0.7545], ["O", 0.9985, 0.0382, 0.9625], ["O", 0.791, 0.1347, 0.8671], ["Ta", 0.6473, 0.4668, 0.6726], ["O", 0.1526, 0.3257, 0.9661], ["Zn", 0.0012, 0.4935, 0.8458], ["O", 0.1364, 0.6872, 0.8308], ["O", 0.7128, 0.8687, 0.8407], ["O", 0.0023, 0.0351, 0.6421], ["O", 0.5206, 0.4777, 0.9628]]}, "definitions": "The barrier for holes is the channel's valence edge less the insulator's, and that for electrons is the insulator's conduction edge less the channel's. By our own rule, the glass's valence edge passes over one filled level for every 20 anions, which in oxides usually puts it 0.2 to 0.7 eV under the highest, and with nitrogen can put it further. Its conduction edge passes over up to as many empty levels that are spread over fewer than ten atoms.", "run_times": ["r²SCAN and HSE06 on the channel's crystal (8 atoms): 8 s on 16 vCPUs (Intel Xeon).", "melt, quench and vibrations of the glass with PET-MAD, 6 runs (97 atoms): 1,126 to 2,137 s each on 4 vCPUs (AMD EPYC, Intel Xeon).", "r²SCAN relaxation of the glass in the DFT code, 6 runs (97 atoms): 200 to 840 s each on 16 vCPUs (Intel Xeon).", "levels of the glass in the DFT code, once with HSE06 and twice with dielectric-dependent PBE0, 6 runs (97 atoms): 305 to 624 s each on 16 vCPUs (Intel Xeon).", "melt and quench of the insulator on the channel with PET-MAD, 10 runs (277 atoms): 1,338 to 4,144 s each on 16 vCPUs (AMD EPYC).", "r²SCAN relaxation of the stack in the DFT code, 10 runs (373 atoms): 227 to 545 s each on 16 vCPUs (Intel Xeon)."]}